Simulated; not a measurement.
{"material": "amorphous Al₅₃Y₂₄Hf₂₃ oxide", "family": "amorphous high-κ oxides", "design": {"base": "Al", "second": "Hf", "second_percent": 23, "third": "Y", "third_percent": 24, "fourth": null, "fourth_percent": 0, "nitrogen": 0}, "nominal_atomic_percent": {"Al": 20.27, "Hf": 8.8, "O": 61.76, "Y": 9.18}, "method": "One cell of this glass, which learned potentials quenched from the melt and DFT then relaxed. One cell's values scatter about the glass's. Springs kept the hot anions from pairing. So fast a quench leaves more disorder than a real glass has, and the composition may really crystallise or unmix. VASP then calculated the cells in r²SCAN+rVV10 at one k-point, without spin. A cell counts as relaxed if no force is over 0.15 eV/Å. A learned potential proposes how the ions follow a strain or a field, and directions in which it slides are pinned. That can leave one cell's modulus a fifth too high. The moduli are Voigt's averages, an upper bound. Neighbours are counted within 1.32 times the cation's usual distance to its three nearest anions, and their means are over the cations. The mean bond length averages each kind of bond's median. The formation energy is from the elements' crystals and molecules, whose runs had their own cutoff and k-meshes, with no correction. The electrons' responses are plain r²SCAN's. The spectrum is of independent electrons on a finer mesh, with the empty bands raised by HSE06's shift. Tauc's line is fitted where α is 30,000 to 200,000 per cm, and no gap is given where it ends well below the cells' lowest transitions. The index is at 633 nm, from ε∞ in a finite field, with that spectrum's dispersion.", "check_against_measurements": {"summary": "Against measurements on dense films and bulk glasses of oxides and oxynitrides, this method's mean error, and its root-mean-square error in a change, were: density 1% low and 5% (45 cases); Young's modulus 18% low and 21% (29 cases); index 1% high and 3% (34 cases); dielectric constant κ 3% low and 37% (76 cases); Tauc gap 13% low and 23% (31 cases, and 1 with no value). Over amorphous materials of all sorts, they were 1% high and 2% for 50 bond lengths, and 1% high and 13% for 53 coordination numbers. No formation energy or thermal conductivity was compared.", "properties": {"density": {"bar": "met", "least_change_taken_as_resolved": "12%"}, "Young's modulus": {"bar": "missed, with an error in a change of 21% (23% among films), against a bar of 11% and 64% for predicting no change", "least_change_taken_as_resolved": "26%"}, "refractive index": {"bar": "missed, with an error in a change of 4.1% among films, against a bar of 3.5% and 19% for predicting no change", "least_change_taken_as_resolved": "7%"}, "dielectric constant κ": {"bar": "missed, with an error in a change of 37% (45% among films), against a bar of 15% and 90% for predicting no change", "least_change_taken_as_resolved": "57%"}, "Tauc gap": {"bar": "missed, with an error in a change of 23%, against a bar of 9% and 39% for predicting no change", "least_change_taken_as_resolved": "26%"}, "mean bond length": {"bar": "missed, with an error in a change of 2.7% among films, against a bar of 2% and 22% for predicting no change", "least_change_taken_as_resolved": "4%"}, "mean coordination number": {"bar": "missed, with an error in a change of 13% (15% among films), against a bar of 10% and 69% for predicting no change", "least_change_taken_as_resolved": "17%"}}}, "atoms_in_the_cell": {"Al": 20, "Hf": 9, "O": 63, "Y": 10}, "density_g_per_cm3": 5.457, "youngs_modulus_gpa": 137.274, "mean_coordination": 5.436, "mean_bond_length_angstrom": 2.04, "formation_energy_ev_per_atom": -3.504, "bulk_modulus_gpa": 120.932, "shear_modulus_gpa": 52.362, "failures": [], "structure_from_the_learned_potential": {"cubic_cell_side_angstrom": 10.732, "positions_angstrom": {"Al": [[6.241, 6.804, 9.115], [9.806, 2.94, 9.124], [1.645, 8.291, 9.619], [7.612, 5.055, 3.448], [1.732, 3.392, 7.119], [6.006, 7.007, 1.496], [1.808, 9.569, 3.671], [1.593, 4.853, 3.929], [3.953, 0.928, 3.11], [8.755, 7.429, 0.008], [8.378, 2.163, 6.686], [4.737, 1.526, 0.356], [1.528, 1.881, 4.533], [3.359, 5.935, 7.79], [7.867, 0.972, 0.302], [10.092, 5.039, 5.455], [6.528, 0.51, 4.485], [5.807, 3.208, 2.702], [4.609, 9.04, 2.53], [8.997, 7.463, 7.628]], "Hf": [[4.997, 9.694, 9.892], [7.326, 4.773, 7.095], [7.295, 7.717, 4.311], [10.193, 10.253, 1.227], [1.403, 3.266, 1.172], [4.746, 6.118, 4.834], [7.903, 4.427, 10.697], [2.223, 0.48, 10.437], [2.679, 6.412, 1.573]], "O": [[8.782, 0.864, 1.877], [5.83, 4.73, 3.613], [9.232, 8.449, 1.304], [4.374, 2.504, 3.705], [2.452, 2.008, 6.144], [7.544, 5.852, 5.157], [8.899, 10.52, 10.288], [2.466, 0.475, 3.884], [1.438, 0.836, 8.645], [3.784, 0.436, 1.423], [3.165, 5.653, 3.576], [0.671, 9.73, 10.421], [4.535, 6.444, 8.938], [7.59, 6.621, 2.552], [4.163, 0.845, 9.529], [1.011, 4.109, 5.604], [7.346, 9.674, 4.681], [8.217, 1.092, 5.332], [6.785, 2.793, 7.157], [6.435, 8.651, 9.007], [6.41, 4.787, 9.31], [1.853, 6.637, 8.487], [0.225, 9.544, 2.969], [4.34, 9.585, 7.823], [7.61, 3.913, 2.015], [3.242, 4.126, 7.788], [7.068, 6.774, 0.007], [0.87, 1.19, 1.113], [1.193, 8.989, 7.971], [6.204, 0.484, 0.176], [9.408, 1.598, 7.972], [6.805, 1.947, 3.479], [9.655, 7.635, 9.247], [8.98, 9.127, 6.996], [1.329, 7.273, 0.348], [10.555, 3.485, 0.024], [5.474, 0.646, 5.931], [9.258, 7.931, 4.323], [3.209, 6.515, 6.147], [7.415, 6.715, 7.77], [8.923, 4.527, 8.871], [10.636, 1.296, 4.543], [3.059, 9.243, 10.159], [1.604, 3.117, 3.264], [9.384, 5.837, 0.531], [1.061, 5.274, 2.202], [5.333, 8.628, 0.971], [5.371, 3.049, 0.96], [5.397, 4.854, 6.305], [1.413, 9.344, 5.383], [4.609, 5.962, 1.039], [8.925, 3.784, 6.152], [0.567, 6.237, 4.51], [5.411, 7.536, 3.201], [8.235, 2.501, 10.266], [9.375, 4.662, 3.76], [2.328, 4.909, 0.147], [10.002, 6.292, 6.793], [2.955, 2.489, 0.141], [0.56, 3.625, 8.339], [5.165, 10.426, 3.456], [5.724, 7.729, 5.688], [2.909, 8.53, 2.733]], "Y": [[6.231, 9.421, 6.881], [9.644, 9.998, 4.942], [4.779, 2.708, 6.094], [4.305, 4.372, 10.145], [0.318, 5.503, 9.681], [10.079, 6.782, 2.619], [8.979, 2.363, 3.465], [1.198, 7.38, 6.345], [10.169, 10.297, 8.599], [2.596, 10.525, 7.097]]}}, "structure_relaxed_by_dft": {"cubic_cell_side_angstrom": 10.715, "positions_angstrom": {"Al": [[6.232, 6.796, 9.099], [9.776, 2.929, 9.124], [1.633, 8.269, 9.615], [7.597, 5.044, 3.447], [1.736, 3.392, 7.122], [6.0, 6.973, 1.495], [1.811, 9.537, 3.663], [1.583, 4.847, 3.932], [3.939, 0.918, 3.044], [8.732, 7.423, 0.012], [8.359, 2.15, 6.682], [4.725, 1.529, 0.305], [1.538, 1.849, 4.525], [3.354, 5.953, 7.782], [7.853, 0.983, 0.325], [10.081, 5.036, 5.462], [6.52, 0.507, 4.463], [5.804, 3.215, 2.663], [4.614, 9.022, 2.509], [8.971, 7.453, 7.625]], "Hf": [[4.993, 9.667, 9.873], [7.304, 4.766, 7.084], [7.287, 7.701, 4.298], [10.177, 10.25, 1.24], [1.407, 3.26, 1.183], [4.746, 6.122, 4.836], [7.862, 4.438, 10.679], [2.212, 0.472, 10.424], [2.681, 6.389, 1.577]], "O": [[8.746, 0.862, 1.916], [5.812, 4.712, 3.621], [9.194, 8.451, 1.307], [4.34, 2.506, 3.599], [2.467, 2.02, 6.12], [7.495, 5.829, 5.151], [8.916, 10.542, 10.295], [2.461, 0.467, 3.833], [1.425, 0.847, 8.631], [3.799, 0.39, 1.368], [3.163, 5.629, 3.578], [0.67, 9.707, 10.42], [4.52, 6.478, 8.936], [7.574, 6.608, 2.543], [4.137, 0.836, 9.471], [1.026, 4.142, 5.623], [7.347, 9.661, 4.607], [8.196, 1.066, 5.341], [6.761, 2.782, 7.121], [6.47, 8.64, 9.022], [6.383, 4.792, 9.263], [1.846, 6.645, 8.492], [0.224, 9.487, 2.969], [4.375, 9.535, 7.821], [7.583, 3.915, 2.012], [3.22, 4.148, 7.821], [7.059, 6.732, 0.006], [0.879, 1.175, 1.145], [1.204, 8.989, 7.964], [6.195, 0.485, 0.133], [9.37, 1.587, 7.981], [6.789, 2.0, 3.541], [9.639, 7.636, 9.239], [8.943, 9.117, 6.987], [1.314, 7.263, 0.375], [10.547, 3.461, 0.035], [5.446, 0.631, 5.898], [9.25, 7.89, 4.349], [3.207, 6.533, 6.139], [7.391, 6.711, 7.745], [8.894, 4.52, 8.869], [10.627, 1.275, 4.588], [3.049, 9.225, 10.138], [1.556, 3.107, 3.281], [9.364, 5.828, 0.53], [1.061, 5.255, 2.2], [5.347, 8.595, 0.962], [5.403, 3.042, 0.904], [5.36, 4.855, 6.317], [1.442, 9.341, 5.381], [4.61, 5.927, 1.045], [8.914, 3.767, 6.144], [0.572, 6.242, 4.5], [5.395, 7.517, 3.198], [8.218, 2.508, 10.269], [9.357, 4.663, 3.772], [2.321, 4.895, 0.154], [9.973, 6.279, 6.794], [2.973, 2.47, 0.166], [0.541, 3.618, 8.325], [5.167, 10.421, 3.419], [5.729, 7.739, 5.681], [2.914, 8.503, 2.719]], "Y": [[6.264, 9.419, 6.878], [9.617, 9.97, 4.926], [4.802, 2.706, 5.979], [4.282, 4.363, 10.095], [0.309, 5.486, 9.668], [10.082, 6.793, 2.609], [8.984, 2.368, 3.507], [1.189, 7.384, 6.338], [10.157, 10.281, 8.584], [2.637, 10.514, 7.115]]}}, "run_times": ["melt and quench on the learned potential PET-MAD-S 1.6 (with VASP's single points, to correct its pressure), 6 runs (102 atoms): 3,883 to 7,679 s each on 4 vCPUs (AMD EPYC, Intel Xeon).", "r²SCAN+rVV10 relaxation in VASP, 6 runs (102 atoms): 273 to 549 s each on 16 vCPUs (AMD EPYC, Intel Xeon).", "r²SCAN response to a field in VASP, 4 runs (102 atoms): 804 to 1,636 s each on 16 vCPUs (AMD EPYC).", "r²SCAN+rVV10 force constants in VASP, 4 runs (102 atoms): 471 to 1,044 s each on 16 vCPUs (AMD EPYC, Intel Xeon).", "r²SCAN+rVV10 elastic constants in VASP, 6 runs (102 atoms): 688 to 1,534 s each on 16 vCPUs (AMD EPYC, Intel Xeon).", "HSE06 levels in VASP, 4 runs (102 atoms): 142 to 356 s each on 16 vCPUs (AMD EPYC).", "r²SCAN optical spectrum in VASP, 4 runs (102 atoms): 452 to 703 s each on 16 vCPUs (AMD EPYC, Intel Xeon)."]}